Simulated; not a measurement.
{"formula": "BiSnS2Cl", "space_group": "C2/m", "property": "relaxed structure and formation energy", "method": {"name": "r²SCAN+rVV10", "program": "dft"}, "notes": ["A learned potential took the relaxation's first steps, and DFT finished it. No distortion of lower symmetry was looked for, except any that an order of spins or orbitals brings, so the crystal may be unstable against one.", "The values with spin–orbit coupling rest on a further run, with no atom moved. All the others leave it out. In our tests on four compounds of Pb, formation energies lay 0.12 eV per atom below measured enthalpies on average without the coupling, and 0.03 below with it.", "The hull is built from a list of measured and predicted phases of these elements, in the same method. Most of those were relaxed by a learned potential and then loosely by DFT, which in a few left the potential's cell as it was.", "Without spin–orbit coupling, which lowers free atoms of Tl, Pb, Bi and Po, the cohesive energy is too high.", "A label such as Sn1 counts that element's sites, in the structure's order.", "Our list of phases has no other structure of this formula, so none was compared.", "Its two gaps alone don't show whether spin–orbit coupling has inverted the bands.", "Without spin–orbit coupling, the gap in r²SCAN+rVV10 of a compound of Pb, Bi or Po can be far wider than the real one, as it is in PbTe and Bi₂Te₃.", "With spin–orbit coupling a gap in r²SCAN+rVV10 is usually too narrow, unless the bands are inverted, so it needn't be nearer the real one than the gap without."], "structure": {"cell": {"a": 13.315, "b": 4.006, "c": 9.966, "beta": 92.55}, "sites": [["Bi", "4i", 0.2712, 0, 0.3085], ["Sn", "2a", 0, 0, 0], ["Sn", "2c", 0, 0, 0.5], ["S", "4i", 0.1009, 0, 0.7541], ["S", "4i", 0.3539, 0, 0.5559], ["Cl", "4i", 0.3616, 0, 0.9092]], "relaxed_in": "r²SCAN+rVV10", "before_relaxation": {"source": "a calculated one, made by putting other elements into a structure from the Materials Project or the Crystallography Open Database and relaxing it with the learned potential PET-OMat", "space_group": "C2/m", "cell": {"a": 13.571, "b": 4.066, "c": 10.219, "beta": 91.72}, "sites": [["Bi", "4i", 0.2744, 0, 0.313], ["Sn", "2a", 0, 0, 0], ["Sn", "2c", 0, 0, 0.5], ["S", "4i", 0.1018, 0, 0.7515], ["S", "4i", 0.3533, 0, 0.5535], ["Cl", "4i", 0.3684, 0, 0.9042]]}}, "values": {"formation_energy_eV_per_atom": -0.649, "energy_above_hull_meV_per_atom": 58, "cohesive_energy_eV_per_atom": 3.34, "band_gap_eV": 0.81, "gap_is_direct": false, "least_direct_gap_eV": 1.02, "density_g_per_cm3": 5.34, "volume_Å3_per_atom": 26.55, "magnetic_order": "none", "formation_energy_with_spin_orbit_eV_per_atom": -0.584, "band_gap_with_spin_orbit_eV": 0.31, "least_direct_gap_with_spin_orbit_eV": 0.59, "dimensions_of_bonding": 3, "is_polar": false, "nearest_neighbours_Å": {"Bi–S": 2.66, "Sn–S": 2.81, "Sn–Cl": 2.84}, "neighbours": {"Bi": "5 S (1 at 2.66, 2 at 2.72 and 2 at 2.97 Å) and 2 Cl at 3.39 Å", "Sn1": "4 Cl at 2.84 Å and 2 S at 2.85 Å [SnCl₄S₂ octahedron]", "Sn2": "6 S (2 at 2.81 and 4 at 2.86 Å) [SnS₆ octahedron, angles 83 to 97°]", "S1": "2 Bi at 2.72 Å and 2 Sn at 2.81 and 2.85 Å", "S2": "3 Bi (1 at 2.66 and 2 at 2.97 Å) and 2 Sn at 2.86 Å", "Cl": "2 Sn at 2.84 Å (90° apart) and 2 Bi at 3.39 Å"}, "lowest_mixture_of_other_formulas": [{"formula": "BiSCl", "space_group": "Pnma", "share_of_atoms": 0.6, "formation_energy_eV_per_atom": -0.831, "structure_is_from": "the Materials Project"}, {"formula": "SnS", "space_group": "Pnma", "share_of_atoms": 0.4, "formation_energy_eV_per_atom": -0.522, "structure_is_from": "the Materials Project"}], "energy_above_that_mixture_meV_per_atom": 58}, "notes_on_the_results": {"notes": ["Through its 5 S and 2 Cl, Bi shares faces with 2 Bi, edges with 2 Bi and 4 Sn, and corners with 6 Sn. Through its 2 S and 4 Cl, Sn1 shares edges with 2 Bi and 2 Sn, and corners with 8 Bi and 2 Sn (Sn–S–Sn 123°). Through its 6 S, Sn2 shares edges with 6 Bi and 2 Sn, and corners with 4 Bi and 2 Sn (Sn–S–Sn 123°).", "The formation energy is relative to rhombohedral Bi, grey Sn, orthorhombic S₈ and Cl₂ molecules.", "No moments survive from a start with parallel spins.", "The band gap is indirect, from a point near k = (0, 0.22, 0) to Γ. The least direct gap lies at the zone-boundary point k = (1, 0, 0). Here k is in the reciprocal axes of the conventional cell."], "on_the_method": {"known_error": "On compounds with a large volume per atom in our tests, it missed measured formation enthalpies by 0.06 eV per atom and volumes by 1.7% on average. Its competing phases and elements may have used any of our builds. Put on one zero, their energies agreed within 0.13 meV per atom in nine of ten, but about one magnetic run in fifty ended in another state."}}, "run_times": {"relaxation_and_ground_state": ["The learned potential PET-MAD, first guess at the structure, which DFT may not use (10 atoms): 16 s on 4 vCPUs (AMD EPYC).", "r²SCAN+rVV10 single point, 2 runs (10 atoms): 13 s (48 k-points) and 29 s (40 k-points, spin-polarised) on 4 vCPUs (Intel Xeon).", "r²SCAN+rVV10 single point (10 atoms, 162 k-points): 9 s on 16 vCPUs (Intel Xeon).", "r²SCAN+rVV10 relaxation (10 atoms, 80 k-points, 8 steps): 13 s on 16 vCPUs (Intel Xeon).", "r²SCAN+rVV10 single point with band energies, 2 runs (10 atoms, 96 k-points): 16 s (bands at 29 k-points) and 19 s (bands at 140 k-points) on 16 vCPUs (Intel Xeon).", "r²SCAN+rVV10 single point with band energies (10 atoms, 96 k-points, bands at 10 k-points): 21 s on 4 vCPUs (Intel Xeon).", "r²SCAN+rVV10+SOC single point with band energies, 2 runs (10 atoms, 48 k-points): 12 s (bands at 11 k-points) and 14 s (with a search for the band edges over many further k-points) on 16 vCPUs (Intel Xeon).", "Together these used 27 vCPU-minutes."]}}